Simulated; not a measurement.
{"formula": "DyBi2O4I", "space_group": "P4/mmm", "property": "point defect", "of": {"defect": "I vacancy"}, "method": {"name": "HSE06 supercell at one k-point, with the atoms held where r²SCAN left them after a search in PBEsol, and corrected for its size", "program": "VASP 6.6.1, with our DFT code for the band gap and the permittivities, and pydefect 0.10.1 for the correction", "known_error": "Seven anion vacancies' levels were 0.5 eV from measured ones on average."}, "notes": ["Charges from +1 to −1 were calculated, in a supercell of 64 atoms whose images lie 11.1 Å apart. There, at one mean-value k-point, away from Γ, VASP relaxed five defect structures with PBEsol, and then, with r²SCAN, the best at each charge that the defect held. A relaxation stops, often at its first step in the second functional, once it is predicted to gain under 4 meV more in the first or 8 meV in the second, and that gain is counted. One that runs out of steps may have up to 50 meV left. The size correction (after Kumagai and Oba) uses a static permittivity of 18 to 29 by axis.", "A shallow level's depth isn't the hybrid's own, since the model takes its mass and permittivity from the study in r²SCAN.", "The remaining notes are on the crystal's structure and ground state.", "Dy is calculated as trivalent, with its 4f electrons held in the core, so their moment and levels are left out. Its PAW file is pslibrary's, regenerated with an added f projector that was set by agreement with VASP.", "The gap in r²SCAN is typically 20 to 30% too narrow, by our tests.", "With spin–orbit coupling a gap in r²SCAN is usually too narrow, so it needn't be nearer the real one than the gap without.", "The ground state's values with spin–orbit coupling are our DFT code's without it, plus the changes that VASP finds in r²SCAN, since our DFT code can't add it with our PAW files that hold 4f electrons in the core."], "caution": "Some of these results are doubtful; see the notes after them.", "values": {"host_band_gap_eV": 2.17, "stable_charges": [1, 0], "transition_levels": [{"charges": "+1/0", "above_valence_band_eV": 2.17, "below_conduction_band_eV": 0.0, "kind": "shallow donor"}]}, "structure": {"cell": {"a": 3.907, "c": 9.677}, "sites": [["Dy", "1a", 0, 0, 0], ["Bi", "2h", 0.5, 0.5, 0.2543], ["O", "4i", 0, 0.5, 0.1414], ["I", "1b", 0, 0, 0.5]], "relaxed_in": "r²SCAN", "starting_structure": "a measured one from the Crystallography Open Database"}, "ground_state": {"method": "r²SCAN", "program": "our DFT code", "energy_above_hull_meV_per_atom": 0, "magnetic_order_without_4f_moments": "none"}, "notes_on_the_results": {"notes": ["VASP then ran HSE06 on two of the defect's structures and on the perfect cell, with the atoms held. Those are the states that were stable in r²SCAN or might become so, and the hybrid hasn't tested any other charge. The valence-band top is the perfect cell's highest level, moved by r²SCAN's step from its k-point to the true top, and the gap of 2.2 eV is HSE06's by our DFT code. These values leave out spin–orbit coupling, which narrows the ground state's gap by 0.36 eV. The 4f electrons of Dy are held in the core, so any band edge, level or trapping that they would bring is left out.", "As the Fermi level rises through the gap, the defect's charge goes from +1 to 0. (+1/0) is shallow: no deeper state of its electron was found, and a hydrogen-like model with a calculated band mass of 0.24 free-electron masses binds it by under 0.01 eV. No negative state was found to be stable in the gap.", "Counting from the valence-band top, the study from r²SCAN's energies, in the same gap, has (+1/0) shallow, under 0.01 eV from the conduction-band bottom by a hydrogen-like model.", "At a charge of +1, its 8 nearest Bi (at first 3.65 Å away) move about 0.05 Å outwards, its 4 nearest I (at first 3.91 Å away) move about 0.2 Å inwards, and its 8 nearest O (at first 3.98 Å away) move by under 0.05 Å on average.", "In HSE06 some of the charge is in a band at a charge of 0, so that state is left out.", "These further numbers aren't settled. A state at a charge of 0 isn't counted, since some of the charge is in a band. If it is counted, then by HSE06's own states, at +1 and 0, (+1/0) lies 0.34 eV inside the conduction band. The energy of so spread an electron depends on the cell. At its one k-point, the perfect crystal's lowest empty level lies 0.72 eV above the conduction-band bottom, and the electron gains up to 0.11 eV by exchange with itself.", "The remaining notes are on the crystal's structure and ground state.", "The ground state's band edges weren't searched for again with spin–orbit coupling, so its gap with that may be too wide."]}, "run_times": {"this_property": ["Our DFT code, r²SCAN single point, 2 runs (8 atoms): 6 s (64 k-points) and 8 s (256 k-points) on 4 vCPUs (AMD EPYC).", "Our DFT code, HSE06 single point with band energies (8 atoms, 64 k-points, bands at 1 k-point): 21 s on 16 vCPUs (AMD EPYC).", "Our DFT code, r²SCAN single point with band energies (8 atoms, 128 k-points, bands at 4 k-points): 7 s on 4 vCPUs (AMD EPYC).", "Our DFT code, r²SCAN DFPT Γ-point phonons, permittivity and Born charges with their ground state (8 atoms, 100 k-points, 400-point k-mesh for the field's response in a reduced basis, 864-point k-mesh for the sum of the electric susceptibility): 1.9 min on 16 vCPUs (AMD EPYC).", "pydefect, finite-size charge corrections, 5 runs: 2 s each on 4 vCPUs (AMD EPYC), summing to 10 s.", "Its runs, timed or not, include those on the perfect crystal, and the semilocal search for the defect's structures."]}}